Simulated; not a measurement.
{"formula": "AgVS2", "space_group": "P-6m2", "property": "refractive index and optical absorption", "method": {"name": "r²SCAN by independent particles, moved to HSE06's gap, without excitons, local fields, phonons or spin–orbit coupling", "program": "dft", "known_error": "We have no test on magnets, and in our tests on 54 other crystals with direct gaps over 1.2 eV, it missed the refractive index measured below the gap by 3% on average."}, "notes": ["In a magnet one shift for all transitions is crude, and those within an ion's own shell, which colour many such crystals, are missing. Its magnetic order, with its orbitals, has less symmetry than the given structure, and so adds to any difference between polarisations. Domains, or warmth, would average that part out.", "HSE06 can open a false gap in a magnetic chalcogenide, pnictide or intermetallic compound of V, Cr, Fe, Co or Ni that is really a metal, or make a real gap far too wide: in one of our tests three times the measured one.", "The onsets share the error of HSE06's gap. In our tests on 44 magnetic insulators of 3d metals, HSE06 missed the measured gap, mostly an edge of absorption, by 0.7 eV on average, and was usually too wide.", "The remaining notes are on the crystal's structure and ground state.", "A non-collinear magnetic order, of which none was calculated, may be lower.", "r²SCAN can choose the wrong magnetic order, or give one to a crystal that really has none."], "caution": "Some of these results are doubtful; see the notes after them.", "structure": {"cell": {"a": 3.246, "c": 7.658}, "sites": [["Ag", "1a", 0, 0, 0], ["V", "1d", "1/3", "2/3", 0.5], ["S", "2g", 0, 0, 0.3129]], "relaxed_in": "r²SCAN", "starting_structure": "a calculated one from the Alexandria database"}, "values": {"refractive_index_at_long_wavelengths": 4.32, "electronic_permittivity": 18.7, "refractive_index_at_589_nm": 3.01, "refractive_index_at_589_nm_by_polarisation": {"across c": 3.0, "along c": 3.04}, "birefringence_at_long_wavelengths": 0.459, "birefringence_at_589_nm": 0.911, "abbe_number": null, "onset_of_direct_absorption_at_1_per_μm_eV": 0.58, "onset_above_band_gap_eV": 0.16, "onset_of_direct_absorption_at_10_per_μm_eV": 0.92, "direct_absorption_at_589_nm_per_μm": 32, "efficiency_of_an_ideal_solar_cell_0.5_μm_thick_by_direct_absorption_percent": 10.0}, "ground_state": {"method": "r²SCAN", "program": "dft", "energy_above_hull_meV_per_atom": 6, "magnetic_order": "antiferromagnetic"}, "notes_on_the_results": {"notes": ["Every transition is moved up by 0.19 eV, which makes the least direct gap 0.58 eV, as in HSE06. The band gap in HSE06 is 0.42 eV, and without phonons nothing is absorbed between the two.", "The transition across r²SCAN's least direct gap is weak: its Kane energy 2|p|²/m is 0.43 eV, as a mean over polarisations (0.64 across c and 0.00 along c). The first transition at that point whose mean Kane energy is 1 eV or more lies 1.98 eV higher.", "Some polarisation reaches 1 per μm at 0.58 eV, and at 0.75 eV all of them do, a spread of 0.17 eV. By axis, it is first reached at 0.58 eV across c and 0.75 eV along c.", "Up to 8 eV, the mean ε₂, smoothed by 0.1 eV, has peaks of 18 at 1.6 eV, 14 at 3.5 eV and 14 at 4.1 eV.", "Light of 589 nm lies above the direct gap, so the index there is the real part of a complex one, which we haven't tested and which can change fast with the wavelength. The mean index doesn't rise from 656 nm to 486, where it is 2.79 and 2.69, so it has no Abbe number.", "Sunlight (AM1.5G) offers 66.8 mA/cm² above the band gap of 0.42 eV, of which a film 500 nm thick on a mirror, with no reflection at its front, absorbs 62.8 by direct transitions. With only the radiative loss of a perfect absorber with that gap, a film's efficiency would be 10.0%.", "The order of its spins splits polarisations that the given structure makes alike, so the spread of the onsets is unsure, and the birefringence may owe something to that order.", "The remaining notes are on the crystal's structure and ground state.", "In its magnetic order, a distortion strains the crystal by up to 0.4% and shifts atoms by up to 0.02 Å, which is averaged out in the structure that is given.", "Calculated moments can open a gap as narrow as this crystal's in one that is really a metal, as r²SCAN's do in TaSe₂, though a real gap may also be wider."]}, "run_times": {"this_property": ["HSE06 single point with band energies, 5 runs (8 atoms, 64 k-points, spin-polarised): from 51 s (bands at 6 k-points) to 66 s (bands at 8 k-points) on 16 vCPUs (AMD EPYC), summing to 5.0 min.", "PBEsol+U single point, 5 runs (8 atoms, 25 k-points, spin-polarised): 11 to 27 s each on 4 vCPUs (AMD EPYC), summing to 83 s.", "PBEsol+U search for the lowest filling of the orbitals (8 atoms, 25 k-points, spin-polarised, light settings): 68 s on 4 vCPUs (AMD EPYC).", "PBEsol+U single point (8 atoms, 25 k-points, spin-polarised): 7 s on 4 vCPUs (AMD EPYC).", "r²SCAN single point with independent-particle optics (8 atoms, 288 k-points, 144-point k-mesh for the optics, 83 bands, k·p interpolation between the k-points, spin-polarised): 92 s on 4 vCPUs (AMD EPYC).", "r²SCAN single point with independent-particle optics (8 atoms, 288 k-points, 1 k-point for the optics, 21 empty bands, spin-polarised): 86 s on 4 vCPUs (AMD EPYC).", "Together these used 1.7 vCPU-hours."]}}